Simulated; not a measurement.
{"formula": "CaH2P2O7", "space_group": "C2/c", "property": "point defect", "of": {"defect": "Mg on Ca's site"}, "method": {"name": "r²SCAN supercell at one k-point, searched from several starting structures in PBEsol, corrected for its size, and set against HSE06's band edges", "program": "VASP 6.6.1, with our DFT code for the band edges and the permittivity, and pydefect 0.10.1 for the correction", "known_error": "This sort of defect wasn't checked systematically, but donors' levels deeper than 0.1 eV were 0.4 eV from measured ones on average, and anion vacancies' 0.6 eV, and localised holes were up to 0.8 eV too deep; formation energies were 0.5 eV off for Schottky and Frenkel pairs, nearly all in halides, and a like calculation of neutral oxygen vacancies was 0.8 eV off."}, "notes": ["Charges from +2 to −2 were calculated, in a supercell of 96 atoms whose images lie 10.9 Å apart. There, at one mean-value k-point, away from Γ, VASP relaxed 17 defect structures with PBEsol, and then, with r²SCAN, the best at each charge that the defect held. A relaxation stops, often at its first step in the second functional, once it is predicted to gain under 4 meV more in the first or 8 meV in the second, and that gain is counted. One that runs out of steps may have up to 50 meV left. The size correction (after Kumagai and Oba) uses a static permittivity of 5.0 to 7.0 by axis.", "An electron that might trap itself beside it wasn't sought. Only the nearest neighbours are listed, so longer bonds may be left out. HSE06 often makes so wide a gap too narrow, by a few tenths of an eV or, in the widest, by over 2 eV, so levels may lie further from one edge or both than is given, and one just inside the true gap may be missed. The edges' error also passes into the formation energies of charged states, and of those with a shallow or localised carrier.", "The remaining notes are on the crystal's structure and ground state.", "The gap in r²SCAN is typically 20 to 30% too narrow, by our tests."], "caution": "Some of these results are doubtful; see the notes after them.", "structure": {"cell": {"a": 7.355, "b": 8.094, "c": 9.81, "beta": 100.97}, "sites": [["Ca", "4a", 0, 0, 0], ["H", "8f", 0.2138, 0.293, 0.1509], ["P", "8f", 0.1643, 0.3849, 0.6907], ["O", "4e", 0, 0.5252, 0.25], ["O", "8f", 0.0918, 0.24, 0.6049], ["O", "8f", 0.1949, 0.1728, 0.174], ["O", "8f", 0.2433, 0.0206, 0.8755]], "relaxed_in": "r²SCAN", "starting_structure": "a calculated one from the Materials Project"}, "values": {"host_band_gap_eV": 7.7, "stable_charges": [1, 0], "transition_levels": [{"charges": "+1/0", "above_valence_band_eV": 1.61, "below_conduction_band_eV": 6.08, "kind": "hole localised at the defect"}], "formation_energy_with_fermi_level_at_valence_band_top_eV": {"+1": -1.24, "0": 0.38}, "formation_energy_with_fermi_level_in_mid_gap_eV": 0.38, "growth_for_these_energies": {"favours_the_defect": "most", "chemical_potentials_from_elements_at_0_K_eV": {"Mg": -5.35, "Ca": -6.51}, "in_equilibrium_with": ["solid MgH₂P₂O₇ (structure by analogy)"]}, "unpaired_electrons": {"+1": 1, "0": 0}, "capture_of_a_carrier": {"charge_before": 1, "captures": "electron", "zero_phonon_line_eV": 6.09, "relaxation_energy_eV": 1.77, "mean_phonon_energy_meV": 97, "huang_rhys_factor": 18.2, "classical_barrier_to_nonradiative_capture_eV": 2.64, "emission_peak_if_radiative_eV": 4.32, "emission_width_at_300_K_eV": 1.0}}, "ground_state": {"method": "r²SCAN", "program": "our DFT code", "energy_above_hull_meV_per_atom": 0, "magnetic_order": "none"}, "notes_on_the_results": {"notes": ["Aligned by the mean electrostatic potential, HSE06's valence-band top lies 0.83 eV below r²SCAN's, and its conduction-band bottom 0.35 eV above r²SCAN's, whose gap is 6.52 eV with the supercell's settings. Unless it is said below, a deep level stays put while those edges move, so its depth changes by that edge's shift.", "At the level (+1/0) the hole is localised on a pair of O that were 2.56 Å apart. Its energy is taken from the orbital that it empties, in the distorted cell with that orbital filled, since r²SCAN would spread it out, and moves with the valence-band top from r²SCAN to HSE06.", "At a charge of 0, it has 6 O at 2.06 to 2.28 Å, where Ca had 6 O at 2.24 to 2.45 Å. At a charge of +1 the defect has the localised hole. It is shared by two O, which close from 2.56 to 2.36 Å and hold 60% and 31% of its orbital. Another bond of 1.56 Å, between one H and one O, shortens by 0.53 Å. Farther out, one H at 3.35 Å moves most, by 0.50 Å outwards.", "At a charge of +1 the defect can capture an electron from the conduction-band bottom, which frees 6.09 eV. The atoms then move, by 2.9 amu^½ Å in mass-weighted distance, and give 1.77 eV to phonons, so the emission peaks at 4.32 eV. Of that relaxation, 0.40 eV is the correction for the cell's size, mostly for the ions' polarisation beyond it. The motion and its forces are only those within the cell. By the forces that set off that motion, the phonons' mean energy is 97 meV, and so the Huang–Rhys factor is 18. That makes the band 0.98 eV wide at half its height in the cold, and 1.00 eV at 300 K. The two states' parabolas cross 2.6 eV up, which is the classical barrier to capture without light. Any error in HSE06's gap passes into these energies. Stiff modes rule the phonons' mean energy, so the Huang–Rhys factor is a lower bound. The electron is taken from its band's edge, though by this method it first traps itself in this crystal, by 1.49 eV, which would lower the zero-phonon line by as much. In our tests in GaN, this method's emission peaks were 0.15 to 0.9 eV too low.", "By this method a hole also traps itself in the perfect crystal, by 1.43 eV, so no more than the rest of its depth binds it to the defect.", "With the Fermi level at the valence-band top, the formation energy is 0.98 eV at a charge of +2. By these runs that charge is never stable, and in a larger cell the defect may not keep it.", "H₂ and O₂ are taken as no richer than at 1000 K and 1 bar, and all else is at 0 K. With the Fermi level less than 1.24 eV above the valence-band top its energy is below zero, so it would form until it had pushed the Fermi level back."]}, "run_times": {"this_property": ["Our DFT code, r²SCAN single point (24 atoms, 30 k-points): 14 s on 4 vCPUs (AMD EPYC).", "Our DFT code, HSE06 single point with band energies (24 atoms, 18 k-points, bands at 1 k-point): 42 s on 16 vCPUs (AMD EPYC).", "Our DFT code, r²SCAN single point with band energies (24 atoms, 75 k-points, bands at 4 k-points): 4 s on 16 vCPUs (AMD EPYC).", "Our DFT code, r²SCAN DFPT Γ-point phonons, permittivity and Born charges with their ground state (24 atoms, 30 k-points, further k-points of its own for the field's response): 35 s on 16 vCPUs (AMD EPYC).", "pydefect, finite-size charge corrections, 20 runs: 2 to 3 s each on 4 vCPUs, summing to 43 s.", "Its runs, timed or not, include those on the perfect crystal, and any on an element, but not those behind its hull of competing phases."]}}